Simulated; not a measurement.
{"formula": "MnIn(BF4)2", "space_group": "P-3m1", "property": "electric field gradients and quadrupole couplings", "method": {"name": "r²SCAN+U (U = 1.7 eV on Mn)", "program": "dft", "known_error": "In our tests on 74 crystals, none a known magnet or with a U, 83 quadrupole couplings lay typically 10% from the measured ones, but small ones can be far off, and in four salts with nearly degenerate d orbitals Fe's Mössbauer splittings were mostly 1.6 to 3 times too large."}, "notes": ["The gradients are for atoms at rest. Vzz is the tensor's principal value of largest size. A coupling is the size of eQVzz/h, for the isotope's tabulated quadrupole moment Q (Stone, IAEA, INDC(NDS)-0833, 2021). A site's number counts its element's sites in the structure's order.", "Spin–orbit coupling is left out, which can move the gradients at and beside In. In our tests it moved some heavy elements' by next to nothing, and Bi's in Bi₂Se₃ by over half.", "The gradients are those of the magnetic state, whose order, uneven filling of the orbitals or slight distortion can give a site a gradient or an asymmetry that the structure's symmetry forbids. Where it makes a site's atoms differ, the largest is given. An NQR line leaves out the hyperfine field of that order, which would split it.", "The remaining notes are on the crystal's structure and ground state.", "In our tests on five chlorides and bromides, the gap in r²SCAN with a U was up to 1.5 eV too narrow. We have tested no fluoride, whose gap may be several eV too narrow.", "r²SCAN+U can choose the wrong magnetic order, or give one to a crystal that really has none."], "caution": "The crystal's structure or ground state is in some doubt; see the notes after the results.", "values": {"sites": {"Mn": {"Vzz_1e21_V_per_m2": -2.25, "asymmetry": 0.0, "isotope": "55Mn", "quadrupole_coupling_size_MHz": 17.9, "highest_NQR_line_MHz": 5.38}, "In": {"Vzz_1e21_V_per_m2": -43.7, "asymmetry": 0.0, "Vzz_axis": "along c (towards a neighbouring Mn)", "isotope": "115In", "quadrupole_coupling_size_MHz": 816, "highest_NQR_line_MHz": 136}, "B": {"Vzz_1e21_V_per_m2": -0.41, "asymmetry": 0.0, "isotope": "11B", "quadrupole_coupling_size_MHz": 0.401, "highest_NQR_line_MHz": 0.2}, "F1": {"Vzz_1e21_V_per_m2": 14.3, "asymmetry": 0.0}, "F2": {"Vzz_1e21_V_per_m2": 16.9, "asymmetry": 0.02}}}, "structure": {"cell": {"a": 5.949, "c": 6.267}, "sites": [["Mn", "1a", 0, 0, 0], ["In", "1b", 0, 0, 0.5], ["B", "2d", "1/3", "2/3", 0.206], ["F", "2d", "1/3", "2/3", 0.426], ["F", "6i", 0.2053, 0.7947, 0.1276]], "relaxed_in": "r²SCAN+U (U = 1.7 eV on Mn)", "starting_structure": "a calculated one from the Alexandria database"}, "ground_state": {"method": "r²SCAN+U", "program": "dft", "energy_above_hull_meV_per_atom": 179, "magnetic_order": "antiferromagnetic"}, "notes_on_the_results": {"notes": ["By Löwdin's projections, In's p orbital along the axis of Vzz holds 0.75 electrons, and the two across it 0.09 each on average. These counts move charge from anions to cations, so they compare only between sites with like neighbours, and to about 0.03 electron. In our tests such counts followed large changes of a gradient, but not always those of about 10%.", "The remaining notes are on the crystal's structure and ground state.", "The electrons with a U may settle in several states, and this is the lowest that a search found in this cell."]}, "run_times": {"this_property": ["r²SCAN+U single point with electric field gradients (24 atoms, 288 k-points, spin-polarised): 91 s on 16 vCPUs (AMD EPYC).", "r²SCAN+U single point (24 atoms, 288 k-points, spin-polarised): 1.9 min on 16 vCPUs (AMD EPYC).", "Together these used 54 vCPU-minutes."]}}